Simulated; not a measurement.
{"formula": "LiUO2(PO4)", "space_group": "P-1", "property": "orbital make-up of the electronic states", "method": {"name": "r²SCAN, with Löwdin's projections of the states", "program": "our DFT code", "known_error": "In our tests on 61 crystals, our DFT code and VASP agreed within 0.05 eV on a centre and 1 point on a share nine times in ten, but another choice of orbitals often changes a share by 10 to 60% of itself, and typically moves a centre by 0.1 eV, or by 0.3 for an early metal's d and 0.7 for a metal's p."}, "notes": ["Our DFT code projects the states on free atoms' orbitals, made orthogonal by Löwdin's method, and our own script averages over energy, so counts and shares are approximate.", "A shell's centre is the mean energy of the middle 80% of its filled states, over all its element's atoms, and its marks are the means around their 10% and 90% points. Its count includes its share of the bonds, so a formally empty shell has one too.", "What a shell has below the lowest energy that is counted, as in the 2s bands of N, O and F, is left out, so its count can be short.", "Energies are from the valence-band top, and states are counted down to −12 eV. A shell may have gaps between its marks, so its centre is a mean and needn't be a level. Weight in a distant band can pull a mark far out, and the centre too.", "In reality the 5f states of U are much changed by spin–orbit coupling and by correlation, which are left out, so their figures are only a rough guide.", "The shares of the highest filled and the lowest empty state are means over any states that are degenerate with them. Those within 0.3 eV can differ, since a flatter band nearby can outweigh that state.", "The rest of the states lies in shells that aren't named, such as most elements' outer s, or in no orbital, as between the atoms. Most metals' empty p shells aren't projected on, so their neighbours' counts and shares take in part of that weight.", "The d shell of U is wide enough to take in part of the neighbours' states, so its weight in the filled states can be too high.", "The remaining notes are on the crystal's structure and ground state.", "Where empty 5f levels set the gap, that in r²SCAN can be far narrower than a hybrid functional's, and we haven't tested it against measurement.", "With spin–orbit coupling a gap in r²SCAN is usually too narrow, so it needn't be nearer the real one than the gap without."], "caution": "The crystal's structure or ground state is in some doubt; see the notes after the results.", "values": {"filled_shells": {"U 6d": {"electrons_per_atom": 1.7, "centre_eV": -3.41, "lower_mark_eV": -5.9, "upper_mark_eV": -1.8}, "U 5f": {"electrons_per_atom": 2.6, "centre_eV": -1.69, "lower_mark_eV": -3.9, "upper_mark_eV": -0.3}, "P 3p": {"electrons_per_atom": 1.0, "centre_eV": -4.93, "lower_mark_eV": -5.6, "upper_mark_eV": -2.6}, "O 2p": {"electrons_per_atom": 4.7, "centre_eV": -2.51, "lower_mark_eV": -5.6, "upper_mark_eV": -0.5}}, "shares_within_0.3_eV_of_the_valence_band_top_percent": {"O 2p": 82, "U 5f": 13, "the rest": 4}, "shares_within_0.3_eV_of_the_conduction_band_bottom_percent": {"U 5f": 96, "O 2p": 2, "the rest": 1}, "shares_of_the_highest_filled_state_percent": {"O 2p": 75, "U 5f": 19, "the rest": 6}, "shares_of_the_lowest_empty_state_percent": {"U 5f": 99, "O 2p": 1}}, "structure": {"cell": {"a": 5.019, "b": 9.908, "c": 10.949, "alpha": 64.56, "beta": 76.73, "gamma": 76.47}, "sites": [["Li", "2i", 0.0506, 0.3846, 0.2624], ["Li", "2i", 0.0593, 0.9089, 0.1991], ["U", "2i", 0.0052, 0.7228, 0.0163], ["U", "2i", 0.4898, 0.7931, 0.4809], ["P", "2i", 0.4241, 0.1084, 0.2358], ["P", "2i", 0.4402, 0.5864, 0.2786], ["O", "2i", 0.1566, 0.7674, 0.5836], ["O", "2i", 0.1741, 0.1861, 0.6186], ["O", "2i", 0.1996, 0.1077, 0.9721], ["O", "2i", 0.2172, 0.2458, 0.162], ["O", "2i", 0.2226, 0.556, 0.01], ["O", "2i", 0.2596, 0.4339, 0.7954], ["O", "2i", 0.2519, 0.7082, 0.176], ["O", "2i", 0.2849, 0.8813, 0.8486], ["O", "2i", 0.3301, 0.9591, 0.2658], ["O", "2i", 0.332, 0.4333, 0.3411], ["O", "2i", 0.4339, 0.0979, 0.3795], ["O", "2i", 0.4366, 0.64, 0.3906]], "relaxed_in": "r²SCAN", "starting_structure": "a calculated one from the Materials Project"}, "ground_state": {"method": "r²SCAN", "program": "our DFT code", "energy_above_hull_meV_per_atom": 5, "magnetic_order": "none"}, "notes_on_the_results": {"notes": ["The remaining notes are on the crystal's structure and ground state.", "Started from a learned potential's guess instead, DFT relaxes the crystal into another form, with space group P-1 and 15.60 Å³ per atom, which is 5 meV per atom lower.", "The crystal lies 5 meV per atom above another structure of this formula, one built by analogy with a form of LiUAsO₆, in space group P-1 too but 13% larger in volume."]}, "run_times": {"this_property": ["Our DFT code, r²SCAN single point with density of states (36 atoms, 54 k-points, 504-point k-mesh for the density of states): 2.2 min on 16 vCPUs (AMD EPYC)."]}}